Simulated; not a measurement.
{"formula": "NaCeAu2P2", "space_group": "P-3m1", "property": "Bader charges", "method": {"name": "r²SCAN, with Bader's analysis of the density", "program": "our DFT code", "known_error": "In our tests on over 100 crystals, our DFT code's and VASP's mean charges of an element differed by 0.01 e in the median, and by about 0.3 e at most, in perchlorates, where our DFT code's match a calculation with all the electrons."}, "notes": ["A Bader charge is not an oxidation state: in a salt it's usually smaller, and in an alloy it also counts how the atoms share the space.", "Our own script averages the atoms' charges, and gives any maximum of the density on a bond between two like atoms of a non-metal or metalloid to those atoms.", "Electrons between the atoms, as in an electride, count as an atom's unless the density has a maximum there.", "The values leave out spin–orbit coupling.", "The remaining notes are on the crystal's structure and ground state.", "r²SCAN leaves the 4f electron of trivalent Ce at the Fermi level, which can make an insulator a metal. A partly filled 4f shell has several states in r²SCAN, and a calculation can end in one that is up to 0.1 eV per atom above the lowest.", "r²SCAN can give a metal moments that are too large, or that the real one lacks, and can choose the wrong order."], "caution": "The crystal's structure or ground state is in some doubt; see the notes after the results.", "values": {"mean_charges_e": {"Na": 0.85, "Ce": 1.69, "Au": -0.53, "P": -0.74}, "mean_basin_volumes_Å3": {"Na": 9.2, "Ce": 19.7, "Au": 25.9, "P": 23.0}}, "structure": {"cell": {"a": 4.27, "c": 8.021}, "sites": [["Na", "1a", 0, 0, 0], ["Ce", "1b", 0, 0, 0.5], ["Au", "2d", "1/3", "2/3", 0.2409], ["P", "2d", "1/3", "2/3", 0.7306]], "relaxed_in": "r²SCAN", "starting_structure": "a calculated one, made by putting other elements into a structure from the Materials Project or the Crystallography Open Database and relaxing it with the learned potential PET-OMat"}, "ground_state": {"method": "r²SCAN", "program": "our DFT code", "energy_above_hull_meV_per_atom": 0, "magnetic_order": "ferromagnetic", "kind_of_order_is_decided_in_this_method": false}, "notes_on_the_results": {"notes": ["The remaining notes are on the crystal's structure and ground state.", "The magnetic order is undecided, since the lowest states are too close to rank with confidence."]}, "run_times": {"this_property": ["Our DFT code, r²SCAN single point with Bader charges (6 atoms, 864 k-points, spin-polarised): 3.4 min on 4 vCPUs (Intel Xeon)."]}}